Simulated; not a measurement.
{"formula": "Na3AlP2", "space_group": "Ibam", "property": "relaxed structure and formation energy", "method": {"name": "r²SCAN", "program": "dft", "known_error": "On compounds other than oxides and halides in our tests, it missed measured formation enthalpies by 0.06 eV per atom and volumes by 1.6% on average. Its competing phases and elements may have used any of our builds. Put on one zero, their energies agreed within 0.13 meV per atom in nine of ten, but about one magnetic run in fifty ended in another state."}, "notes": ["A learned potential took the relaxation's first steps, and DFT finished it. No distortion of lower symmetry was looked for, except any that an order of spins or orbitals brings, so the crystal may be unstable against one.", "The hull is built from a list of measured and predicted phases of these elements, in the same method. Most of those were relaxed by a learned potential and then loosely by DFT, which in a few left the potential's cell as it was.", "A label such as Na1 counts that element's sites, in the structure's order.", "The formation energy is relative to bcc Na, fcc Al and black P (measured enthalpies usually start from red P or else from white P, which lies higher).", "Our list of phases has no other structure of this formula, so none was compared.", "The gap in r²SCAN is typically 20 to 30% too narrow, by our tests."], "structure": {"cell": {"a": 6.758, "b": 13.198, "c": 6.003}, "sites": [["Na", "4a", 0, 0, 0.25], ["Na", "8j", 0.1881, 0.3091, 0], ["Al", "4b", 0.5, 0, 0.25], ["P", "8j", 0.1975, 0.6013, 0]], "relaxed_in": "r²SCAN", "before_relaxation": {"source": "a measured one from the Crystallography Open Database", "space_group": "Ibam", "cell": {"a": 6.773, "b": 13.194, "c": 6.077}, "sites": [["Na", "4a", 0, 0, 0.25], ["Na", "8j", 0.188, 0.3079, 0], ["Al", "4b", 0.5, 0, 0.25], ["P", "8j", 0.1963, 0.6006, 0]]}}, "values": {"formation_energy_eV_per_atom": -0.655, "energy_above_hull_meV_per_atom": 0, "cohesive_energy_eV_per_atom": 2.92, "band_gap_eV": 1.87, "gap_is_direct": false, "least_direct_gap_eV": 2.17, "density_g_per_cm3": 1.96, "volume_Å3_per_atom": 22.31, "magnetic_order": "none", "dimensions_of_bonding": 3, "is_polar": false, "nearest_neighbours_Å": {"Al–P": 2.41, "Na–P": 2.85}, "neighbours": {"Na1": "4 P at 2.87 Å [NaP₄, with angles of 89, 117 and 124°]", "Na2": "4 P (1 at 2.85, 1 at 2.86 and 2 at 3.23 Å) and 2 Al at 3.20 Å [NaP₄, with angles of 82, 110, 130 and 137°; 1 more P at 3.86 Å]", "Al": "4 P at 2.41 Å [AlP₄ tetrahedron, angles 103 to 113°]", "P": "2 Al at 2.41 Å (77° apart) and 6 Na (4 at 2.85 to 2.87 and 2 at 3.23 Å)"}, "shortest_distances_of_other_pairs_Å": {"Na–Na": 3.0, "Al–Al": 3.0}, "lowest_mixture_of_other_formulas": [{"formula": "Na7Al2P5", "space_group": "P2_1/m", "share_of_atoms": 0.583, "formation_energy_eV_per_atom": -0.621, "structure_is_by_analogy": true}, {"formula": "NaAlP", "space_group": "C2/m", "share_of_atoms": 0.25, "formation_energy_eV_per_atom": -0.591, "structure_is_from": "Alexandria"}, {"formula": "Na3P", "space_group": "P6_3/mmc", "share_of_atoms": 0.167, "formation_energy_eV_per_atom": -0.469, "structure_is_from": "the Materials Project"}], "energy_above_that_mixture_meV_per_atom": -67}, "measured": ["Measured at an unlisted temperature: a = 6.773 Å, b = 13.194 Å and c = 6.077 Å (Zeitschrift für Kristallographie 210, 777, 1995; COD 8103898). The relaxed volume is 1.4% smaller. In the measured cell, the relaxed fractional coordinates put every atom within 0.02 Å of its measured place.", "Measured: density 1.94 g/cm³ (orthorhombic, calculated from X-ray cell).", "Measured: density 1.94 g/cm³ (orthorhombic, X-ray density).", "Measured: volume 22.63 Å³/atom (diffraction)."], "notes_on_the_results": {"notes": ["Through its 4 P, Na1 shares edges with 2 Na and 2 Al, and corners with 16 Na (Na–P–Na 72 to 147°) and 4 Al. Through its 4 P, Na2 shares edges with 4 Na and 2 Al, and corners with 12 Na (Na–P–Na 72 to 147°) and 4 Al. Through its 4 P, Al shares edges with 6 Na and 2 Al, and corners with 12 Na.", "The relaxed crystal is itself among the listed phases, one from the Materials Project, and the Materials Project or the COD lists a sample in its space group.", "No moments survive from a start with parallel spins.", "The band gap is indirect, from a point near k = (0.55, 0, 0) to a point near k = (0, 1, 0.27). The least direct gap lies at Γ. Here k is in the reciprocal axes of the conventional cell."]}, "run_times": {"relaxation_and_ground_state": ["r²SCAN single point, 2 runs (12 atoms): 7 s (32 k-points, spin-polarised) and 11 s (147 k-points) on 4 vCPUs (Intel Xeon).", "r²SCAN relaxation (12 atoms, 32 k-points, 4 steps): 4 s on 4 vCPUs (AMD EPYC 9R45).", "r²SCAN single point with band energies, 3 runs (12 atoms, 32 k-points): from 5 s (bands at 10 k-points) to 9 s (bands at 63 k-points) on 4 vCPUs (AMD EPYC), summing to 20 s.", "Together these used 2.8 vCPU-minutes."]}}